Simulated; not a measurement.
{"material": "C2/m CuAl(001) on Fddd TiGe₂(111)", "family": "joints between two conductors", "design": {"substrate": "TiGe2", "film": "CuAl", "fit": 1}, "method": "One abrupt interface between two stoichiometric slabs in vacuum, at 0 K, with the film strained to the substrate. Indices are on the axes of each space group's standard setting. Each crystal was relaxed beforehand in r²SCAN+rVV10 in VASP. The learned potential PET-MAD ranked its faces and endings, and with D3 chose the arrangement, and but for magnetic metals and some other magnets set the film's thinning and inner displacements and each slab's far face, which DFT holds as they are. r²SCAN+rVV10 in our DFT code (PAW, 480 eV, dipole correction) relaxed up to 6 Å on each side of the interface, and the same atoms of each slab alone, for up to three pairs of endings. The values are those of the pair with the highest work of separation less the cost of its two cuts, which is the potential's less what the bare slabs gain in DFT.", "check_against_measurements": {"summary": "The works were compared with published values for 30 pairs. The 6 pairs of solid elements, whose values rest on estimated surface energies, were 0.27 J/m² off (root mean square), but the 24 of a metal on a carbide, nitride or boride, mostly measured as liquid drops and then raised by 28% (the median by which the solid metals' calculated surface energies exceed their liquids' measured surface tensions), were 1.3 J/m² too high on average, and their differences hardly beat predicting none (1.15 against 1.26 J/m²). The work functions of 41 faces, nearly all of elements, were 0.31 eV off, and 0.11 eV too low on average. Works between other compounds, and the distance, are unchecked. About a fifth of the library was added after this comparison: most of its magnets, ordered alloys and semimetals, every crystal of over 24 atoms, and those with Pr, Nd or a noble gas.", "properties": {"work of separation": {"bar": "missed, with an error in a change of 1.18 J/m², against a bar of 0.45 and 1.44 for predicting no change", "least_change_taken_as_resolved": "1.45 J/m²"}, "contact potential": {"bar": "missed, with an error in a change of 0.41 eV, against a bar of 0.30 and 0.82 for predicting no change", "least_change_taken_as_resolved": "0.45 eV"}}}, "warnings": ["Nothing tests how far the two crystals would react in time, or whether this interface could be grown. Other faces, endings or oxygen contents can give very different values."], "caution": "Some of these results are doubtful; see the notes after them.", "substrate": {"formula": "TiGe2", "space_group": "Fddd", "lattice_lengths_A": [5.016, 8.589, 8.74], "face": "(111)", "cells_in_the_ending": 1, "outer_planes_before_relaxing": "Ge, Ge at 1.0 Å, Ti at 1.3 Å, Ti at 2.3 Å", "on_the_relaxed_bare_face": "each element's outermost atom lies at a depth of 0.0 Å for Ge and 1.1 Å for Ti", "bare_work_function_eV": 4.46}, "film": {"formula": "CuAl", "space_group": "C2/m", "lattice_lengths_A": [11.932, 4.062, 6.834], "face": "(001)", "cells_in_the_ending": 1, "outer_planes_before_relaxing": "Cu₂, Al₂ at 1.4 Å, Al at 1.7 Å, Cu₂ at 3.0 Å", "on_the_relaxed_bare_face": "each element's outermost atom lies at a depth of 0.0 Å for Cu and 1.1 Å for Al", "note": "The lattice lengths are the unstrained crystal's, and the bare levels the strained film's.", "bare_work_function_eV": 4.43}, "fit": "3 cells of CuAl(001) on 3 of TiGe₂(111), with [110] along [01-1], in 72.8 Å² and 144 atoms; the film is strained by +4.0% and −3.7% in the plane and +0.2% along its normal", "values": {"work_of_separation_J_per_m2": 2.36, "shortest_distance_across_A": 2.34, "contact_potential_eV": -0.03}, "standard_errors": {}, "definitions": {"work_of_separation_J_per_m2": "The energy to part the interface into two relaxed slabs, with the film still strained.", "shortest_distance_across_A": "The shortest distance between an atom of the substrate and one of the film.", "contact_potential_eV": "The film's work function less the substrate's, on the bare faces that join."}, "search": ["the learned potential PET-MAD, with D3's dispersion, relaxed 48 placings of 3 pairs of endings, and has a work of separation of 2.51 J/m² for this one", "TiGe₂ ends, before relaxing and in one cell of its face, in Ge, Ge at 1.0 Å, Ti at 1.3 Å, Ti at 2.3 Å", "CuAl ends, before relaxing and in one cell of its face, in Cu₂, Al₂ at 1.4 Å, Al at 1.7 Å, Cu₂ at 3.0 Å"], "other_endings": ["in the same DFT with CuAl ending in Cu₂, CuAl₂ at 1.3 Å, Cu₂ at 2.7 Å, which ranks 0.19 J/m² behind: contact potential +0.28 eV and work of separation 2.25 J/m², with a bare work function of 4.74 eV for CuAl and Cu–Ge nearest across (its joined cell's furthest atom, of Ge, moved 1.86 Å; less sure, for a rearranged joined cell)", "in the same DFT with CuAl ending in CuAl₂, Cu₂ at 1.3 Å, Al₂ at 2.7 Å, which ranks 0.54 J/m² behind: contact potential −0.44 eV and work of separation 1.83 J/m², with a bare work function of 4.02 eV for CuAl and Cu–Ge nearest across (its joined cell's furthest atom, of Al, moved 0.62 Å)"], "bonding": "shortest distance across 2.34 Å (Cu–Ge, the film's atom first); contacts within 1.17 times their covalent radii and 0.7 Å of both atoms' shortest: Cu–Ge 19.2 per nm² at 2.34–2.60 Å, Cu–Ti 11.0 per nm² at 2.57–3.10 Å, Al–Ge 4.1 per nm² at 2.69–2.81 Å", "structure": {"cell_A": [[-3.708, 4.877, 0.0], [-11.211, -4.877, 0.0], [0.0, 0.0, 40.32]], "symbols": "Ge Ge Ti Ti Ge Ge Ge Ge Ti Ti Ge Ge Ge Ge Ti Ti Ge Ge Ge Ge Ti Ti Ge Ge Ge Ge Ti Ti Ge Ge Ge Ge Ti Ti Ge Ge Ge Ge Ti Ti Ge Ge Ge Ge Ti Ti Ge Ge Ge Ge Ti Ti Ge Ge Al Cu Al Cu Cu Al Al Al Cu Cu Al Cu Al Cu Cu Al Al Al Cu Cu Al Cu Al Cu Cu Al Al Al Cu Cu Al Cu Al Cu Cu Al Al Al Cu Cu Al Cu Al Cu Cu Al Al Al Cu Cu Al Cu Al Cu Cu Al Al Al Cu Cu Al Cu Al Cu Cu Al Al Al Cu Cu Al Cu Al Cu Cu Al Al Al Cu Cu Al Cu Al Cu Cu Al Al Al Cu Cu", "substrate_atoms": 54, "positions_from_the_learned_potential_A": [[-8.65, 2.63, 6.5], [-7.21, 0.47, 7.14], [-6.1, 2.83, 7.57], [-4.84, -0.05, 8.45], [-8.56, 2.21, 8.95], [-2.4, -0.67, 9.75], [-6.08, 1.59, 10.1], [-4.89, -1.32, 11.12], [-8.6, 0.95, 11.4], [-6.13, 2.88, 12.37], [-6.21, 0.3, 12.64], [-8.72, 2.22, 13.7], [-3.63, -0.5, 14.08], [-6.23, 1.57, 14.86], [-4.86, 3.82, 15.27], [-8.63, 1.03, 16.24], [-4.65, -1.23, 17.22], [-6.31, 2.06, 17.33], [-3.68, 2.63, 6.5], [-2.24, 0.47, 7.14], [-12.34, -2.05, 7.57], [-14.79, -0.05, 8.45], [-3.59, 2.21, 8.95], [-12.34, -0.67, 9.75], [-12.32, -3.29, 10.1], [-3.62, 3.56, 11.12], [-3.63, 0.95, 11.4], [-12.35, -1.99, 12.38], [-1.22, 0.3, 12.71], [-3.69, 2.17, 13.64], [-13.65, -0.41, 13.99], [-12.34, -3.32, 15.04], [-11.2, -1.0, 15.24], [-3.79, 1.01, 16.06], [-2.5, 3.18, 16.47], [-1.47, 0.36, 17.49], [-9.91, -2.24, 6.5], [-12.19, 0.47, 7.14], [-7.37, -2.05, 7.57], [-9.82, -0.05, 8.45], [-9.83, -2.67, 8.95], [-7.37, -0.67, 9.75], [-11.05, 1.59, 10.1], [-9.86, -1.32, 11.12], [-9.87, -3.93, 11.4], [-7.41, -1.98, 12.38], [-11.15, 0.31, 12.74], [-9.93, -2.67, 13.68], [-8.7, -0.39, 14.03], [-7.51, -3.25, 15.05], [-6.28, -0.99, 15.24], [-9.98, -3.98, 16.28], [-8.78, -1.61, 16.76], [-10.88, 0.37, 17.43], [-2.2, 2.14, 33.82], [-2.28, -0.27, 33.8], [-6.1, 2.21, 33.67], [-4.11, 0.91, 32.64], [-4.17, 3.39, 32.61], [-2.22, -0.36, 31.3], [-2.65, 2.37, 31.06], [-5.53, 1.84, 30.83], [-1.08, 1.34, 29.6], [-3.69, 0.59, 29.57], [-1.75, -0.67, 28.31], [-5.5, 1.78, 28.29], [-3.05, 2.61, 28.26], [-1.11, 1.34, 27.0], [-3.73, 0.62, 26.94], [-5.47, 1.74, 25.69], [-2.17, -0.41, 25.47], [-2.57, 2.33, 25.26], [-4.32, 3.44, 24.01], [-6.94, 2.72, 23.95], [-4.97, 1.44, 22.74], [-2.53, 2.27, 22.64], [-2.58, -0.15, 22.68], [-4.3, 3.45, 21.39], [-7.0, 2.69, 21.37], [-2.46, 2.34, 20.02], [-5.43, 1.64, 19.92], [-2.2, -0.5, 19.91], [-3.75, 0.6, 18.6], [-4.27, 3.02, 18.21], [-4.7, -1.11, 33.82], [-8.49, 1.36, 33.8], [-8.61, -1.04, 33.67], [-6.61, -2.34, 32.64], [-6.67, 0.13, 32.61], [-8.43, 1.26, 31.3], [-5.15, -0.88, 31.06], [-8.03, -1.41, 30.83], [-7.29, 2.96, 29.6], [-6.19, -2.66, 29.57], [-7.96, 0.95, 28.31], [-8.01, -1.47, 28.29], [-5.55, -0.65, 28.26], [-7.32, 2.97, 27.0], [-6.23, -2.63, 26.94], [-7.98, -1.52, 25.69], [-8.38, 1.22, 25.47], [-5.08, -0.93, 25.26], [-6.82, 0.19, 24.01], [-9.44, -0.53, 23.95], [-7.5, -1.82, 22.71], [-5.05, -0.98, 22.68], [-8.82, 1.49, 22.67], [-6.85, 0.21, 21.42], [-9.45, -0.53, 21.4], [-5.05, -1.03, 20.06], [-7.91, -1.48, 19.89], [-8.31, 1.16, 19.68], [-6.28, -2.55, 18.47], [-6.94, -0.2, 18.01], [-10.91, 0.51, 33.82], [-10.99, -1.89, 33.8], [-11.11, -4.29, 33.67], [-12.82, -0.71, 32.64], [-9.17, -3.12, 32.61], [-10.93, -1.99, 31.3], [-11.36, 0.75, 31.06], [-14.24, 0.22, 30.83], [-9.79, -0.29, 29.6], [-12.4, -1.03, 29.57], [-10.46, -2.3, 28.31], [-14.21, 0.15, 28.29], [-11.76, 0.98, 28.26], [-9.82, -0.28, 27.0], [-12.44, -1.01, 26.94], [-14.18, 0.11, 25.69], [-10.88, -2.03, 25.47], [-11.28, 0.7, 25.26], [-9.32, -3.06, 24.01], [-11.94, -3.79, 23.95], [-13.7, -0.18, 22.66], [-11.28, 0.63, 22.69], [-11.29, -1.79, 22.64], [-9.35, -3.05, 21.32], [-11.94, -3.79, 21.34], [-11.12, 0.68, 20.19], [-10.77, -4.69, 19.43], [-10.86, -1.99, 19.71], [-12.57, -0.86, 18.47], [-8.99, -3.21, 18.62]], "relaxed_positions_A": [[-8.65, 2.63, 6.5], [-7.21, 0.47, 7.14], [-6.1, 2.83, 7.57], [-4.84, -0.05, 8.45], [-8.56, 2.21, 8.95], [-2.4, -0.67, 9.75], [-6.08, 1.59, 10.1], [-4.89, -1.32, 11.12], [-8.6, 0.95, 11.4], [-6.14, 2.89, 12.36], [-6.2, 0.3, 12.66], [-8.71, 2.24, 13.7], [-3.64, -0.5, 14.09], [-6.21, 1.59, 14.86], [-4.86, 3.83, 15.28], [-8.63, 1.08, 16.27], [-4.7, -1.18, 17.27], [-6.3, 2.15, 17.31], [-3.68, 2.63, 6.5], [-2.24, 0.47, 7.14], [-12.34, -2.05, 7.57], [-14.79, -0.05, 8.45], [-3.59, 2.21, 8.95], [-12.34, -0.67, 9.75], [-12.32, -3.29, 10.1], [-3.62, 3.56, 11.12], [-3.63, 0.95, 11.4], [-12.36, -1.97, 12.38], [-1.22, 0.3, 12.72], [-3.69, 2.19, 13.64], [-13.66, -0.39, 14.02], [-12.36, -3.31, 15.03], [-11.21, -1.0, 15.26], [-3.75, 1.01, 16.08], [-2.47, 3.2, 16.5], [-1.43, 0.42, 17.5], [-9.91, -2.24, 6.5], [-12.19, 0.47, 7.14], [-7.37, -2.05, 7.57], [-9.82, -0.05, 8.45], [-9.83, -2.67, 8.95], [-7.37, -0.67, 9.75], [-11.05, 1.59, 10.1], [-9.86, -1.32, 11.12], [-9.87, -3.93, 11.4], [-7.42, -1.97, 12.39], [-11.15, 0.32, 12.75], [-9.92, -2.65, 13.69], [-8.7, -0.36, 14.05], [-7.5, -3.21, 15.05], [-6.27, -0.97, 15.25], [-10.01, -3.97, 16.32], [-8.8, -1.57, 16.76], [-10.87, 0.4, 17.41], [-2.17, 2.14, 33.9], [-2.25, -0.26, 33.88], [-6.08, 2.21, 33.75], [-4.09, 0.92, 32.72], [-4.14, 3.39, 32.69], [-2.2, -0.36, 31.38], [-2.63, 2.37, 31.14], [-5.5, 1.85, 30.9], [-1.06, 1.34, 29.68], [-3.67, 0.59, 29.65], [-1.72, -0.67, 28.39], [-5.48, 1.78, 28.36], [-3.03, 2.61, 28.34], [-1.08, 1.35, 27.08], [-3.7, 0.62, 27.02], [-5.45, 1.74, 25.77], [-2.14, -0.4, 25.55], [-2.55, 2.33, 25.34], [-4.29, 3.44, 24.09], [-6.91, 2.72, 24.02], [-4.96, 1.45, 22.79], [-2.51, 2.28, 22.7], [-2.55, -0.15, 22.74], [-4.29, 3.46, 21.47], [-6.98, 2.71, 21.41], [-2.46, 2.34, 20.06], [-5.41, 1.65, 19.93], [-2.16, -0.49, 19.93], [-3.73, 0.61, 18.61], [-4.25, 3.03, 18.21], [-4.67, -1.11, 33.9], [-8.46, 1.36, 33.88], [-8.58, -1.04, 33.75], [-6.59, -2.33, 32.72], [-6.64, 0.14, 32.69], [-8.41, 1.27, 31.38], [-5.13, -0.88, 31.14], [-8.0, -1.41, 30.9], [-7.27, 2.97, 29.68], [-6.17, -2.66, 29.65], [-7.93, 0.96, 28.39], [-7.98, -1.47, 28.36], [-5.53, -0.64, 28.34], [-7.29, 2.97, 27.08], [-6.2, -2.63, 27.02], [-7.95, -1.51, 25.77], [-8.35, 1.22, 25.55], [-5.05, -0.92, 25.34], [-6.79, 0.19, 24.09], [-9.41, -0.53, 24.02], [-7.49, -1.8, 22.76], [-5.02, -0.97, 22.74], [-8.79, 1.49, 22.75], [-6.82, 0.22, 21.49], [-9.43, -0.5, 21.45], [-5.04, -1.02, 20.08], [-7.89, -1.46, 19.93], [-8.3, 1.17, 19.72], [-6.29, -2.55, 18.5], [-6.98, -0.17, 17.99], [-10.88, 0.51, 33.9], [-10.96, -1.89, 33.88], [-11.08, -4.29, 33.75], [-12.8, -0.71, 32.72], [-9.14, -3.11, 32.69], [-10.91, -1.98, 31.38], [-11.34, 0.75, 31.14], [-14.21, 0.22, 30.9], [-9.77, -0.28, 29.68], [-12.38, -1.03, 29.65], [-10.43, -2.29, 28.39], [-14.19, 0.16, 28.36], [-11.74, 0.98, 28.34], [-9.79, -0.28, 27.08], [-12.41, -1.0, 27.02], [-14.16, 0.11, 25.77], [-10.85, -2.03, 25.55], [-11.26, 0.7, 25.34], [-9.3, -3.06, 24.09], [-11.91, -3.78, 24.02], [-13.69, -0.16, 22.71], [-11.25, 0.65, 22.75], [-11.26, -1.78, 22.7], [-9.34, -3.03, 21.37], [-11.92, -3.78, 21.39], [-11.12, 0.69, 20.22], [-10.74, -4.69, 19.48], [-10.84, -1.98, 19.73], [-12.54, -0.83, 18.48], [-8.97, -3.18, 18.62]], "largest_force_eV_per_A": 0.015}, "notes_on_the_results": {"warnings": ["The joined cell has rearranged, moving an atom of Ge in TiGe₂ by 1.9 Å, and another search could end elsewhere."]}, "run_times": ["structure search with the learned potential PET-MAD and D3 (144 atoms): 305 s on 16 vCPUs (Intel Xeon).", "r²SCAN+rVV10 relaxation of a slab in our DFT code, 7 runs (54 to 144 atoms): 64 to 643 s each on 16 vCPUs (AMD EPYC, Intel Xeon).", "r²SCAN+rVV10 single point of a slab in our DFT code, 3 runs (144 atoms): 281 to 376 s each on 60 vCPUs (Intel Xeon).", "r²SCAN+rVV10 single point of a slab in our DFT code, 4 runs (54 to 90 atoms): 120 to 232 s each on 16 vCPUs (AMD EPYC, Intel Xeon)."]}